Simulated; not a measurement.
{"formula": "Na2GaTiCl6", "space_group": "P1", "property": "magnetic ground state among collinear orders", "method": {"name": "r²SCAN+U+rVV10 (U = 1.4 eV on Ti)", "program": "dft", "known_error": "On oxides and halides with a U in our tests, it told rightly whether a magnet has a net moment or is an antiferromagnet in 158 of 184, missed measured ordered moments by 0.3 μB on average, and gave an order to 10 of 11 that really have none. Its competing phases and elements may have used any of our builds. Put on one zero, their energies agreed within 0.13 meV per atom in nine of ten, but about one magnetic run in fifty ended in another state."}, "notes": ["The moments are spins alone, and a site's is that within a sphere whose radius is about 0.4 of its atom's shortest bond.", "In our tests on five chlorides and bromides, the gap in r²SCAN with a U was up to 1.5 eV too narrow.", "A U can give moments to a compound with one d electron that really has none, as it does the metal SrVO₃, and VO₂, whose ions really pair.", "With a U, an order of the d orbitals can distort a crystal far more than it really does."], "caution": "Some of these results are doubtful; see the notes after them.", "values": {"magnetic_order": "ferromagnetic", "kind_of_order_is_decided_in_this_method": false, "net_moment_μB_per_formula_unit": 1.0, "magnetisation_T": 0.047, "site_moments_μB": {"Ti": 0.84}, "list_of_orders": [{"order": "spins opposed in all of the Ti–Ti pairs at 6.77 Å, all at 6.79 Å, half at 7.34 Å and none at 7.37 Å", "energy_meV_per_magnetic_atom": -0.1}, {"order": "spins opposed in all of the Ti–Ti pairs at 6.77 Å, none at 6.79 Å, half at 7.34 Å and none at 7.37 Å", "energy_meV_per_magnetic_atom": 0.0}, {"order": "spins opposed in all of the Ti–Ti pairs at 6.77 Å, none at 6.79 Å, half at 7.34 Å and all at 7.37 Å", "energy_meV_per_magnetic_atom": 0.0}, {"order": "parallel spins", "energy_meV_per_magnetic_atom": 0}]}, "structure": {"cell": {"a": 6.77, "b": 6.792, "c": 7.338, "alpha": 90.21, "beta": 117.41, "gamma": 119.61}, "sites": [["Na", "1a", 0, 0, 0], ["Na", "1a", 0.0382, 0.522, 0.5559], ["Ga", "1a", 0.4266, 0.712, 0.1377], ["Ti", "1a", 0.3919, 0.1969, 0.5846], ["Cl", "1a", 0.2136, 0.3937, 0.3394], ["Cl", "1a", 0.2406, 0.2771, 0.8004], ["Cl", "1a", 0.5214, 0.1317, 0.3396], ["Cl", "1a", 0.5239, 0.9673, 0.7996], ["Cl", "1a", 0.8368, 0.5644, 0.7975], ["Cl", "1a", 0.9466, 0.8217, 0.3384]], "relaxed_in": "r²SCAN+U+rVV10 (U = 1.4 eV on Ti)", "starting_structure": "a calculated one from the Alexandria database"}, "ground_state": {"method": "r²SCAN+U+rVV10", "program": "dft", "energy_above_hull_meV_per_atom": 72}, "notes_on_the_results": {"notes": ["By their coarse meshes of k-points, the list's energies can be several meV off.", "The lowest orders that were compared lie within 1 meV per magnetic atom of each other, so in this method the crystal would order only below about 10 K, if at all, unless other pairs of spins couple more strongly.", "The crystal's structure is within 0.1 Å of space group R3.", "The crystal's relaxation began in space group R3 with 10 atoms in the primitive cell, and didn't keep that symmetry.", "The magnetic order is undecided, since the lowest states are too close to rank with confidence. One of them has opposed spins and no net moment, and the values are for another.", "This is the lowest state found from nine collinear starts. The list's distances and energies, per Ti, are from rougher runs with fewer k-points, on the structure relaxed from parallel spins. With the full k-points, and relaxed only where that promised a gain, the best other state lies within 0.1 meV per Ti of it. The gap depends on the order: in r²SCAN+U+rVV10 and on the same k-points, another state, with opposed spins and no net moment, has a gap that is 0.19 eV wider. The list leaves out further states, from 0.0 up.", "The electrons with a U may settle in several states, and this is the lowest that a search found in this cell. The orbitals with a U have less symmetry than the starting structure, and the atoms were free to follow. A run that starts from free atoms' orbitals, with high parallel spins, ends instead in a metal. That lies 41 meV per atom above the lowest state that a search of the orbitals finds, with both on a starting guess that a learned potential had relaxed and DFT hadn't."]}}